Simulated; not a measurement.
{"formula": "Y2PdGe2", "space_group": "C2/m", "property": "electric field gradients and quadrupole couplings", "method": {"name": "r²SCAN", "program": "our DFT code", "known_error": "In our tests on 74 crystals, none a known magnet or with a U, 83 quadrupole couplings lay typically 10% from the measured ones, but small ones can be far off, and in four salts with nearly degenerate d orbitals Fe's Mössbauer splittings were mostly 1.6 to 3 times too large."}, "notes": ["The gradients are for atoms at rest. Vzz is the tensor's principal value of largest size. A coupling is the size of eQVzz/h, for the isotope's tabulated quadrupole moment Q (Stone, IAEA, INDC(NDS)-0833, 2021). A site's number counts its element's sites in the structure's order.", "The gradient at Pd is what is left of large parts that cancel. In our repeats of gradients over 0.3 × 10²¹ V/m² that passed our other checks, our DFT code's and VASP's sizes differed by over a quarter at 3 of 36 sites of Pd and 12 of 55 of Pt.", "The gradients are those of the magnetic state, whose order, uneven filling of the orbitals or slight distortion can give a site a gradient or an asymmetry that the structure's symmetry forbids. Where it makes a site's atoms differ, the largest is given. An NQR line leaves out the hyperfine field of that order, which would split it.", "The remaining notes are on the crystal's structure and ground state.", "r²SCAN can give a metal moments that are too large, or that the real one lacks, and can choose the wrong order."], "caution": "Some of these results are doubtful; see the notes after them.", "structure": {"cell": {"a": 10.615, "b": 4.31, "c": 10.294, "beta": 117.74}, "sites": [["Y", "4i", 0.0076, 0, 0.3273], ["Y", "4i", 0.1861, 0, 0.1056], ["Pd", "4i", 0.2752, 0, 0.6466], ["Ge", "4i", 0.3626, 0, 0.4336], ["Ge", "4i", 0.4787, 0, 0.1163]], "relaxed_in": "r²SCAN", "starting_structure": "a calculated one from the Alexandria database"}, "values": {"sites": {"Y1": {"Vzz_1e21_V_per_m2": 1.46, "asymmetry": 0.3}, "Y2": {"Vzz_1e21_V_per_m2": -3.2, "asymmetry": 0.32}, "Pd": {"Vzz_1e21_V_per_m2": 5.74, "asymmetry": 0.12, "isotope": "105Pd", "quadrupole_coupling_size_MHz": 91.6, "highest_NQR_line_MHz": 27.4}, "Ge1": {"Vzz_1e21_V_per_m2": 8.47, "asymmetry": 0.58, "Vzz_axis": "at 63° to its shortest bond (to Pd)", "isotope": "73Ge", "quadrupole_coupling_size_MHz": 40.2, "highest_NQR_line_MHz": 6.51}, "Ge2": {"Vzz_1e21_V_per_m2": 9.67, "asymmetry": 0.54, "Vzz_axis": "towards a neighbouring Ge", "isotope": "73Ge", "quadrupole_coupling_size_MHz": 45.8, "highest_NQR_line_MHz": 7.45}}}, "ground_state": {"method": "r²SCAN", "program": "our DFT code", "energy_above_hull_meV_per_atom": 13, "magnetic_order": "ferromagnetic"}, "notes_on_the_results": {"notes": ["By Löwdin's projections, Ge1's p orbital along the axis of Vzz holds 0.91 electrons, and the two across it 1.10 each on average; Ge2's p orbital along the axis of Vzz holds 0.90 electrons, and the two across it 1.15 each on average. These counts move charge from anions to cations, so they compare only between sites with like neighbours, and to about 0.03 electron. In our tests such counts followed large changes of a gradient, but not always those of about 10%.", "At Y1, Y2 and Pd, a coarser mesh of k-points may change the gradient by up to a quarter, or by 0.04 × 10²¹ V/m² where it is small."]}, "run_times": {"this_property": ["Our DFT code, r²SCAN single point with electric field gradients, 2 runs (10 atoms, spin-polarised): 89 s (960 k-points) and 3.4 min (2,304 k-points) on 16 vCPUs (AMD EPYC).", "Our DFT code, r²SCAN single point (10 atoms, 512 k-points, spin-polarised): 74 s on 16 vCPUs (AMD EPYC).", "Together these used 98 vCPU-minutes."]}}